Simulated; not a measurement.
{"formula": "CeYAsO2", "space_group": "I4mm", "property": "a calculation that gave no result", "of": {"calculation": "a core-hole calculation", "settings": {"element": "O", "functional": "hse06"}}, "method": {"name": "a core-hole calculation in HSE06, for the crystal as relaxed in r²SCAN", "program": "dft"}, "caution": "The crystal's structure or ground state is in some doubt; see the notes after the results.", "structure": {"cell": {"a": 3.824, "c": 12.193}, "sites": [["Ce", "2a", 0, 0, 0], ["Y", "2a", 0, 0, 0.3023], ["As", "2a", 0, 0, 0.6466], ["O", "4b", 0, 0.5, 0.3991]], "relaxed_in": "r²SCAN", "starting_structure": "a calculated one from the Alexandria database"}, "ground_state": {"method": "r²SCAN", "program": "dft", "energy_above_hull_meV_per_atom": 55, "magnetic_order": "none"}, "notes_on_the_results": {"notes": ["The DFT code gave no binding energy, since with the hole the supercell's moments or occupations changed by more than it allows for a hole.", "The remaining notes are on the crystal's structure and ground state.", "In r²SCAN, a gap as narrow as this crystal's is often half the real one, or less."]}, "run_times": {"this_calculation": ["HSE06 single point (5 atoms, 72 k-points): 17 s on 16 vCPUs (AMD EPYC).", "r²SCAN DFPT permittivity and Born charges with their ground state (5 atoms, 400 k-points, 800-point k-mesh for the field's response in a reduced basis, 5,200-point k-mesh for the sum of the electric susceptibility): 1.7 min on 16 vCPUs (AMD EPYC).", "HSE06 ΔSCF core-level binding energy from a ground state and a spin-polarised core-hole run, with its final state rejected (45 atoms, 2×2×2 k-mesh): 3.4 h on 32 vCPUs (Intel Xeon).", "Together these used 108 vCPU-hours."]}}